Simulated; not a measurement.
{"formula": "Rb3KTc2O8", "space_group": "P-3m1", "property": "refractive index and optical absorption", "method": {"name": "r²SCAN by independent particles, moved to HSE06's gap, without excitons, local fields, phonons or spin–orbit coupling", "program": "dft", "known_error": "Our tests don't cover a spectrum that fails its checks."}, "notes": ["Optical spectrum by independent particles, in the DFT code with r²SCAN, without excitons, local fields, phonons or spin–orbit coupling. Every transition is moved up by 1.41 eV, which makes the least direct gap 1.54 eV, as in HSE06. That is also its band gap.", "The remaining notes are on the crystal's structure and ground state.", "r²SCAN can choose the wrong magnetic order, or give one to a crystal that really has none."], "caution": "Some of these results are doubtful; see the notes after them.", "values": {"refractive_index_at_589_nm": null, "onset_of_direct_absorption_at_1_per_μm_eV": null}, "structure": {"cell": {"a": 6.273, "c": 8.092}, "sites": [["Rb", "1a", 0, 0, 0], ["Rb", "2d", "1/3", "2/3", 0.3437], ["K", "1b", 0, 0, 0.5], ["Tc", "2d", "1/3", "2/3", 0.7956], ["O", "2d", "1/3", "2/3", 0.0111], ["O", "6i", 0.1824, 0.8176, 0.7122]], "relaxed_in": "r²SCAN", "starting_structure": "a calculated one from the Alexandria database"}, "ground_state": {"method": "r²SCAN", "program": "dft", "energy_above_hull_meV_per_atom": 8, "magnetic_order": "ferromagnetic", "kind_of_order_is_decided_in_this_method": false}, "notes_on_the_results": {"notes": ["The unshifted direct gap is under 0.15 eV. The dipoles grow as one over that gap, and a shift doesn't shrink them, so the absorption near the edge can be far too high. So none of the figures in these notes is given as a value.", "The transition across r²SCAN's least direct gap, at M, is forbidden or nearly so: its Kane energy 2|p|²/m is under 0.01 eV. No transition at that point up to 3.0 eV higher has a mean Kane energy of 1 eV.", "Averaged over polarisations, absorption reaches 1 per μm (10⁴ cm⁻¹) at 1.61 eV, which is 0.07 eV above the band gap of 1.54 eV, and 10 per μm at 1.90 eV. At 589 nm (2.10 eV) it is 0.47 per μm.", "Some polarisation reaches 1 per μm at 1.58 eV, and at 1.69 eV all of them do, a spread of 0.11 eV. By axis, it is first reached at 1.59 eV across c and 1.69 eV along c.", "Up to 9 eV, the mean ε₂, smoothed by 0.1 eV, has 5 peaks, of which the lowest in energy and the most prominent are 1.6 at 1.9 eV, 3.1 at 5.5 eV, 3.5 at 6.3 eV and 3.7 at 7.8 eV.", "With the ions held, the mean permittivity is 3.37 in the static limit, for a long-wave index of 1.84 and a birefringence of 0.025. At 589 nm the mean refractive index is 1.47 (1.36 across c and 1.66 along c), with a birefringence of 0.582. That photon's energy lies above the direct gap, so the index there is the real part of a complex one, and can change fast with the wavelength. The mean index doesn't rise from 656 nm to 486, where it is 1.91 and 1.77, so it has no Abbe number.", "Sunlight (AM1.5G) offers 27.6 mA/cm² above the band gap of 1.54 eV, of which a film 500 nm thick on a mirror, with no reflection at its front, absorbs 13.6. With only the radiative loss of a perfect absorber with that gap, the film's efficiency would be 15.3%.", "The shift exceeds the gap that it corrects, so the strength of the absorption near the edge is uncertain. In a magnet one shift for all transitions is crude, and those within an ion's own shell, which colour many such crystals, are missing. Its magnetic order, with its orbitals, has less symmetry than the given structure, and so adds to any difference between polarisations. Domains, or warmth, would average that part out.", "The order of its spins splits polarisations that the given structure makes alike, so the spread of the onsets is unsure, and the birefringence may owe something to that order.", "HSE06 can hold up moments and open a false gap in a compound of a 4d or 5d metal that is really a metal, as many ruthenates and molybdates are.", "The remaining notes are on the crystal's structure and ground state.", "The magnetic order is undecided, since the lowest states are too close to rank with confidence.", "A distortion to a lower symmetry strains the crystal by up to 0.7% and shifts atoms by up to 0.09 Å, which is averaged out in the structure that is given.", "Without a U, the gap in r²SCAN of a compound with moments on an open d shell can be several times too narrow."]}, "run_times": {"this_property": ["HSE06 single point with band energies (14 atoms, 36 k-points, bands at 3 k-points, spin-polarised): 74 s on 16 vCPUs (Intel Xeon).", "r²SCAN single point with independent-particle optics (14 atoms, 144 k-points, 72-point k-mesh for the optics, 122 bands, k·p interpolation between the k-points, spin-polarised): 42 s on 16 vCPUs (Intel Xeon).", "r²SCAN single point with independent-particle optics (14 atoms, 144 k-points, 1 k-point for the optics, 28 empty bands, spin-polarised): 48 s on 16 vCPUs (Intel Xeon).", "Together these used 44 vCPU-minutes."]}}